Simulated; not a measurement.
{"formula": "SmCo(SeO3)2Cl", "space_group": "P-1", "property": "effective masses", "method": {"name": "r²SCAN+U without spin–orbit coupling or phonons, as the bare bands' conductivity masses, averaged over each edge's carriers at 300 K", "program": "Our DFT code and BoltzTraP2 26.3.1"}, "notes": ["A carrier's mass is the harmonic mean over directions.", "The distance to the next band is the least at one k-point, among the states within 0.1 eV of the edge.", "A density-of-states mass is that of one band with both spins which would hold as many carriers.", "Real 4f levels, which are left out, can lie within the gap, and then take the place of a band edge.", "The moments are held in their order, which a real crystal may have lost at 300 K. Another order, even of nearly the same energy, can halve or double a heavy mass.", "Values are capped at 50 mₑ. A heavier mass is only rough, and the interpolation's noise can make it far too light.", "These masses can depend strongly on the U, and with the same U two codes differed by a quarter in one of our tests. Real carriers in such a crystal may hop as small polarons, which are left out.", "Coordinates of k are in the reciprocal axes of the conventional cell.", "The remaining notes are on the crystal's structure and ground state.", "Sm is calculated as trivalent, with its 4f electrons held in the core, so their moment and levels are left out. Its PAW file is pslibrary's, regenerated with an added f projector that was set by agreement with VASP.", "Sm's empty 4f level may really lie below the conduction band, and narrow the gap.", "In our tests on oxides, the gap in r²SCAN with a U missed measured ones by 0.5 eV on average, and was about as often too wide as too narrow.", "r²SCAN+U can choose the wrong magnetic order, or give one to a crystal that really has none."], "caution": "Some of these results are doubtful; see the notes after them.", "values": {"electron_mass_mₑ": "over 50", "electron_masses_by_direction_mₑ": {"at 15° from the normal to the ab plane": "over 50", "at 15° from b": "over 50", "at 12° from the normal to the bc plane": "over 50"}, "electron_density_of_states_mass_mₑ": 13, "effective_density_of_conduction_states_at_300_K_per_cm3": 1.2e+21, "conduction_bottom_at": "Γ", "distance_to_the_next_conduction_band_of_its_spin_eV": 0.05, "distance_to_the_conduction_bottom_of_the_other_spin_eV": 0.16, "hole_mass_mₑ": 44, "hole_masses_by_direction_mₑ": {"at 9° from a": 27, "at 13° from b": 47, "at 10° from the normal to the ab plane": "over 50"}, "hole_density_of_states_mass_mₑ": 11, "effective_density_of_valence_states_at_300_K_per_cm3": 8.6e+20, "valence_top_at": "near k = (−0.17, 0.27, 0.4)", "distance_to_the_next_valence_band_of_its_spin_eV": 0.01, "distance_to_the_valence_top_of_the_other_spin_eV": 0.07}, "structure": {"cell": {"a": 7.15, "b": 8.906, "c": 11.967, "alpha": 97.44, "beta": 105.58, "gamma": 107.89}, "sites": [["Sm", "2i", 0.1675, 0.3812, 0.4343], ["Sm", "2i", 0.1822, 0.9026, 0.9363], ["Co", "2i", 0.0787, 0.6146, 0.1557], ["Co", "2i", 0.0964, 0.1016, 0.654], ["Se", "2i", 0.2456, 0.0152, 0.2513], ["Se", "2i", 0.2679, 0.6037, 0.7413], ["Se", "2i", 0.463, 0.7336, 0.4101], ["Se", "2i", 0.4814, 0.2556, 0.9241], ["Cl", "2i", 0.1342, 0.3751, 0.0508], ["Cl", "2i", 0.1613, 0.8888, 0.5331], ["O", "2i", 0.0974, 0.4952, 0.6029], ["O", "2i", 0.1044, 0.8284, 0.2638], ["O", "2i", 0.1132, 0.0153, 0.109], ["O", "2i", 0.1317, 0.1145, 0.3271], ["O", "2i", 0.1244, 0.7252, 0.7579], ["O", "2i", 0.2111, 0.4855, 0.8346], ["O", "2i", 0.2697, 0.5709, 0.3061], ["O", "2i", 0.2806, 0.099, 0.8185], ["O", "2i", 0.31, 0.7759, 0.1053], ["O", "2i", 0.3148, 0.2827, 0.613], ["O", "2i", 0.4717, 0.6421, 0.527], ["O", "2i", 0.4866, 0.1527, 0.0362]], "relaxed_in": "r²SCAN+U (U = 2.3 eV on Co)", "starting_structure": "a measured one from the Crystallography Open Database"}, "ground_state": {"method": "r²SCAN+U", "program": "our DFT code", "energy_above_hull_meV_per_atom": 0, "magnetic_order_without_4f_moments": "ferrimagnetic"}, "notes_on_the_results": {"notes": ["Electrons, whose edge lies at Γ: 170 mₑ at 15° from the normal to the ab plane, 540 at 15° from b and 860 at 12° from the normal to the bc plane, with a harmonic mean of 340. Their density-of-states mass, that of one band with both spins which would hold as many carriers as all their valleys do, is 13.5 mₑ. At the edge's own wavevector, the next band of its spin lies 0.08 eV higher. Among the states within 0.1 eV of the edge, that vertical distance falls to about 0.05 eV. The other spin's edge lies about 0.16 eV higher.", "Holes, whose edge lies at a point near k = (−0.17, 0.27, 0.4): 27.1 mₑ at 9° from a, 47.4 at 13° from b and 99 at 10° from the normal to the ab plane, with a harmonic mean of 44.1. Their density-of-states mass, that of one band with both spins which would hold as many carriers as all their valleys do, is 10.6 mₑ. At the edge's own wavevector, the next band of its spin lies 0.05 eV lower. Among the states within 0.1 eV of the edge, that vertical distance falls to about 0.01 eV. The other spin's edge lies about 0.07 eV lower.", "The remaining notes are on the crystal's structure and ground state.", "Its opposed Co moments are equal, as in an antiferromagnet, and it counts as ferrimagnetic only because no symmetry relates their sites."], "on_the_method": {"known_error": "We have no test on magnets or on bands as narrow as its electrons' and holes', whose masses depend strongly on the functional and the U, and whose real carriers often hop as small polarons."}}, "run_times": {"this_property": ["Our DFT code, r²SCAN+U single point with band energies, 7 runs (44 atoms, 72 k-points, spin-polarised): from 64 s (bands at 1 k-point) to 4.3 min (bands at 160 k-points) on 16 vCPUs (AMD EPYC), summing to 21 min.", "BoltzTraP2, band interpolation and Boltzmann transport (44 atoms, 21 bands, 153 irreducible k-points): 5 s on 4 vCPUs (AMD EPYC).", "Together these used 5.7 vCPU-hours."]}}